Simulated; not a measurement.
{"formula": "K2AgPu3O12", "space_group": "C2/m", "property": "band gap", "method": {"name": "HSE06, without phonons or spin–orbit coupling", "program": "dft", "known_error": "We have no test on such magnets, and in our tests on four magnetic dioxides of actinides HSE06 missed the measured gap by 0.3 eV on average."}, "notes": ["Whether the gap is direct is judged in the zone of the magnetic cell, which is twice as large as the crystal's primitive cell and folds its bands.", "Spin–orbit coupling, which is left out, splits a partly filled f shell, and may change this gap markedly.", "The remaining notes are on the crystal's structure and ground state.", "A partly filled 5f shell has several states in r²SCAN, and a calculation can end in one that is up to 0.1 eV per atom above the lowest, with another gap and another ranking of the magnetic orders. An order of the 5f electrons can distort a crystal far more here than it really does: in our tests it strained a cubic one by 3.5%.", "r²SCAN puts the filled 5f levels of plutonium too high and the empty ones too low, so the real gap may be much wider than r²SCAN's, as it was by 1.5 to 2 eV in our tests of three dioxides.", "r²SCAN can choose the wrong magnetic order, or give one to a crystal that really has none."], "caution": "The crystal's structure or ground state is in some doubt; see the notes after the results.", "structure": {"cell": {"a": 11.68, "b": 7.839, "c": 7.307, "beta": 119.08}, "sites": [["K", "4i", 0.4091, 0, 0.6891], ["Ag", "2a", 0, 0, 0], ["Pu", "2c", 0, 0, 0.5], ["Pu", "4e", 0.25, 0.25, 0], ["O", "4i", 0.1525, 0, 0.5036], ["O", "4i", 0.322, 0, 0.0202], ["O", "8j", 0.0696, 0.1925, 0.7358], ["O", "8j", 0.1784, 0.1964, 0.1638]], "relaxed_in": "r²SCAN", "starting_structure": "a calculated one from the Alexandria database"}, "values": {"band_gap_eV": 2.03, "gap_type": "direct", "least_direct_gap_eV": 2.03, "band_gap_with_spin_orbit_eV": null}, "ground_state": {"method": "r²SCAN", "program": "dft", "energy_above_hull_meV_per_atom": 62, "band_gap_eV": 0.85, "band_gap_with_spin_orbit_eV": 0.7, "magnetic_order": "antiferromagnetic"}, "notes_on_the_results": {"notes": ["HSE06 with spin–orbit coupling isn't set up here for magnets. The change that the coupling makes in r²SCAN would leave a gap of 1.87 eV, but what it does to this partly filled shell there needn't hold in HSE06.", "The remaining notes are on the crystal's structure and ground state.", "The crystal's relaxation began in space group R-3m with 18 atoms in the primitive cell, and didn't keep that symmetry.", "The ground state's moments on plutonium are the spins alone, without the orbital moments that spin–orbit coupling brings. The real moments on plutonium, and their order, may be quite different, or they may vanish.", "Against the structure on which the magnetic orders were first compared, the lowest one's relaxation strains the crystal by up to 3.4% and shifts atoms by up to 0.80 Å.", "The ground state's band edges weren't searched for again with spin–orbit coupling, so its gap with that may be too wide."]}, "run_times": {"this_property": ["HSE06 single point with band energies, 2 runs (36 atoms, 15 k-points, bands at 5 k-points, spin-polarised): 10 to 21 min each on 32 vCPUs.", "PBEsol+U single point, 2 runs (36 atoms, 4 k-points, spin-polarised): 20 s each on 4 vCPUs (AMD EPYC).", "PBEsol+U search for the lowest filling of the orbitals (36 atoms, 4 k-points, spin-polarised, light settings): 2.2 min on 4 vCPUs (AMD EPYC).", "Together these used 17 vCPU-hours."]}}